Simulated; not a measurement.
{"formula": "CuMg14MnO16", "space_group": "P4/mmm", "property": "relaxed structure and formation energy", "method": {"name": "r²SCAN+U (U = 1.7 eV on Mn)", "program": "dft", "known_error": "On oxides and halides with a U in our tests, it missed measured formation enthalpies by 0.03 eV per atom and volumes by 1% on average. Its competing phases and elements may have used any of our builds. Put on one zero, their energies agreed within 0.13 meV per atom in nine of ten, but about one magnetic run in fifty ended in another state."}, "notes": ["A learned potential took the relaxation's first steps, and DFT finished it. No distortion of lower symmetry was looked for, except any that an order of spins or orbitals brings, so the crystal may be unstable against one.", "The hull is built from a list of measured and predicted phases of these elements, in the same method. Most of those were relaxed by a learned potential and then loosely by DFT, which in a few left the potential's cell as it was.", "The energies of the metals with a U, and of O₂, F₂ and Cl₂, each have a shift that is fitted to measured formation enthalpies.", "The states at the Fermi level are averaged over about 0.1 eV.", "A label such as Mg1 counts that element's sites, in the structure's order.", "The formation energy is relative to fcc Cu, hcp Mg, Mn's fitted energy and O₂'s fitted energy.", "Our list of phases has no other structure of this formula, so none was compared.", "The relaxed crystal is itself among the listed phases, one from the Materials Project.", "r²SCAN binds monovalent Cu in oxides too weakly against divalent Cu and the metal, by about 0.1 eV for each Cu atom in our test against measurement. So it makes Cu₂O unstable against CuO and Cu, though the real one is stable.", "r²SCAN+U can choose the wrong magnetic order, or give one to a crystal that really has none."], "caution": "Some of these results are doubtful; see the notes after them.", "structure": {"cell": {"a": 8.48, "c": 4.185}, "sites": [["Cu", "1a", 0, 0, 0], ["Mg", "2f", 0, 0.5, 0], ["Mg", "4j", 0.2469, 0.2469, 0], ["Mg", "4m", 0.2491, 0, 0.5], ["Mg", "4o", 0.2459, 0.5, 0.5], ["Mn", "1c", 0.5, 0.5, 0], ["O", "1b", 0, 0, 0.5], ["O", "1d", 0.5, 0.5, 0.5], ["O", "2e", 0, 0.5, 0.5], ["O", "4k", 0.2502, 0.2502, 0.5], ["O", "4l", 0.2576, 0, 0], ["O", "4n", 0.2473, 0.5, 0]], "relaxed_in": "r²SCAN+U (U = 1.7 eV on Mn)", "before_relaxation": {"source": "a calculated one from the Materials Project", "space_group": "P4/mmm", "cell": {"a": 8.582, "c": 4.243}, "sites": [["Cu", "1a", 0, 0, 0], ["Mg", "2f", 0, 0.5, 0], ["Mg", "4j", 0.247, 0.247, 0], ["Mg", "4m", 0.2487, 0, 0.5], ["Mg", "4o", 0.2462, 0.5, 0.5], ["Mn", "1c", 0.5, 0.5, 0], ["O", "1b", 0, 0, 0.5], ["O", "1d", 0.5, 0.5, 0.5], ["O", "2e", 0, 0.5, 0.5], ["O", "4k", 0.2499, 0.2499, 0.5], ["O", "4l", 0.2579, 0, 0], ["O", "4n", 0.2477, 0.5, 0]]}}, "values": {"formation_energy_eV_per_atom": -2.822, "energy_above_hull_meV_per_atom": 38, "band_gap_eV": 0.0, "states_at_fermi_level_per_eV_per_atom": 0.06, "unenhanced_sommerfeld_coefficient_mJ_per_K2_per_mol_of_atoms": 0.15, "density_g_per_cm3": 3.94, "volume_Å3_per_atom": 9.4, "magnetic_order": "ferromagnetic", "kind_of_order_is_decided_in_this_method": false, "net_moment_μB_per_formula_unit": 5.36, "dimensions_of_bonding": 3, "is_polar": false, "nearest_neighbours_Å": {"Mg–O": 2.06, "Cu–O": 2.09, "Mn–O": 2.09}, "neighbours": {"Cu": "6 O (2 at 2.09 and 4 at 2.18 Å) [CuO₆ octahedron]", "Mg1": "6 O (2 at 2.06, 2 at 2.09 and 2 at 2.10 Å) [MgO₆ octahedron]", "Mg2, Mg3 and Mg4": "6 O at 2.09 to 2.15 Å [MgO₆ octahedron, angles 88 to 95°]", "Mn": "6 O (2 at 2.09 and 4 at 2.14 Å) [MnO₆ octahedron]", "O1": "2 Cu at 2.09 Å and 4 Mg at 2.11 Å", "O2": "2 Mn at 2.09 Å and 4 Mg at 2.15 Å", "O3 and O4": "6 Mg at 2.09 to 2.13 Å", "O5": "5 Mg (1 at 2.06, 2 at 2.09 and 2 at 2.10 Å) and 1 Cu at 2.18 Å", "O6": "5 Mg (2 at 2.09, 1 at 2.10 and 2 at 2.15 Å) and 1 Mn at 2.14 Å"}, "shortest_distances_of_other_pairs_Å": {"Mg–Mg": 2.95, "Cu–Mg": 2.96, "Mg–Mn": 3.0}, "lowest_mixture_of_other_formulas": [{"formula": "MgO", "space_group": "Fm-3m", "share_of_atoms": 0.5, "formation_energy_eV_per_atom": -3.047, "structure_is_from": "the Materials Project"}, {"formula": "Mg6MnO8", "space_group": "Fm-3m", "share_of_atoms": 0.469, "formation_energy_eV_per_atom": -2.85, "structure_is_from": "the Materials Project"}, {"formula": "Cu", "share_of_atoms": 0.031}], "energy_above_that_mixture_meV_per_atom": 38}, "notes_on_the_results": {"notes": ["Through its 6 O, Cu shares edges with 12 Mg, and corners with 2 Cu (Cu–O–Cu 180°) and 4 Mg. Through its 6 O, each Mg shares edges with 0 to 2 Cu, 10 to 12 Mg and 0 to 2 Mn, and corners with 0 to 2 Cu, 2 to 6 Mg (Mg–O–Mg 175 to 180°) and 0 to 2 Mn. Through its 6 O, Mn shares edges with 12 Mg, and corners with 4 Mg and 2 Mn (Mn–O–Mn 180°).", "The magnetic order is undecided, since the lowest states are too close to rank with confidence.", "Occupations of the d shells' natural orbitals, out of 1 for each spin, with U = 1.7 eV on Mn: Mn, majority 1.00 × 3, 0.99, 0.84 and minority 0.13, 0.12, 0.05 × 3.", "The electrons with a U may settle in several states, and this is the lowest that a search found in this cell.", "Its Fermi level lies about 1.0 eV below a gap of about 2.0 eV, with 1 hole between them for every 32 atoms.", "The crystal comes out as a metal with its U, which suits insulators: a U favours moments, and an order of charges or orbitals that would open a gap can be missed."]}, "run_times": {"relaxation_and_ground_state": ["The learned potential PET-OMat, first guess at the structure, which DFT may not use (32 atoms): 10 s on 4 vCPUs (Intel Xeon).", "r²SCAN+U single point, 4 runs (32 atoms, spin-polarised): from 24 s to 35 s (both of those: 32 k-points) on 4 vCPUs (Intel Xeon), summing to 1.8 min.", "r²SCAN+U single point, 13 runs (spin-polarised): from 7 s (32 atoms, 90 k-points, light settings) to 1.8 min (32 atoms, 704 k-points) on 16 vCPUs, summing to 8.1 min.", "r²SCAN+U search for the lowest filling of the orbitals, 2 runs (32 atoms, 8 k-points, spin-polarised, light settings): 26 to 43 s each on 4 vCPUs (Intel Xeon).", "r²SCAN+U relaxation, 2 runs (spin-polarised): 41 s (32 atoms, 160 k-points, 8 steps) and 71 s (64 atoms, 5×5×5 k-mesh, 6 steps) on 16 vCPUs (Intel Xeon).", "r²SCAN+U single point with band energies (32 atoms, 704 k-points, bands at 103 k-points, spin-polarised): 83 s on 16 vCPUs (Intel Xeon).", "Together these used 3.2 vCPU-hours."]}}